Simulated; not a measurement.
{"material": "amorphous C₄₀H₃₈Si₂₂ at 1.772 g/cm³", "family": "covalent amorphous films", "design": {"base": "C", "second": "Si", "second_percent": 22, "third": "H", "third_percent": 38, "fourth": null, "fourth_percent": 0, "packing": 77}, "nominal_atomic_percent": {"C": 40.0, "H": 38.0, "Si": 22.0}, "method": "One cell of this glass, which learned potentials quenched from the melt and DFT then relaxed. One cell's values scatter about the glass's. Springs hindered gas molecules from forming while it was hot, and where there is Si they also hinder any O from bonding to C or H. The density is an input. So fast a quench leaves far more dangling bonds than a real film has, and the composition may really crystallise or unmix. VASP then calculated the cells in r²SCAN+rVV10 at one k-point, without spin. A cell counts as relaxed if no force is over 0.15 eV/Å. A learned potential proposes how the ions follow a strain or a field, and directions in which it slides are pinned. That can leave one cell's modulus a fifth too high. The moduli are Voigt's averages, an upper bound. Neighbours are counted within 0.4 Å of the sum of their covalent radii but not across four-membered rings, and their means are over the atoms other than hydrogen. The mean bond length averages each kind of bond's median, and leaves out bonds to hydrogen. The formation energy is from the elements' crystals and molecules, whose runs had their own cutoff and k-meshes, with no correction. The electrons' responses are plain r²SCAN's. The spectrum is of independent electrons on a finer mesh, with the empty bands raised by HSE06's shift. The index is at 633 nm, from ε∞ in a finite field, with that spectrum's dispersion. A defect's absorption can pull a cell's index below √ε∞.", "check_against_measurements": {"summary": "Against measurements on deposited films, at their measured densities, this method's mean error, and its root-mean-square error in a change, were: Young's modulus 15% high and 31% (9 cases, and 4 with no value); index 31% high and 76% (10 cases, and 7 with no value); dielectric constant κ 4% low and 23% (13 cases, and 1 with no value). Over amorphous materials of all sorts, they were 1% high and 2% for 50 bond lengths, and 1% high and 13% for 53 coordination numbers. The index did no better than predicting no change. No formation energy or thermal conductivity was compared.", "properties": {"Young's modulus": {"bar": "missed, with an error in a change of 31%, against a bar of 22% and 143% for predicting no change", "least_change_taken_as_resolved": "37%"}, "dielectric constant κ": {"bar": "missed, with an error in a change of 23%, against a bar of 15% and 40% for predicting no change", "least_change_taken_as_resolved": "27%"}, "mean bond length": {"bar": "missed, with an error in a change of 2.7% among films, against a bar of 2% and 22% for predicting no change", "least_change_taken_as_resolved": "4%"}, "mean coordination number": {"bar": "missed, with an error in a change of 13% (15% among films), against a bar of 10% and 69% for predicting no change", "least_change_taken_as_resolved": "17%"}}, "failed": {"refractive index": "an error in a change of 76%, against a bar of 3.5% and 18% for predicting no change"}}, "atoms_in_the_cell": {"C": 54, "H": 52, "Si": 30}, "density_g_per_cm3": 1.772, "youngs_modulus_gpa": 94.663, "mean_coordination": 3.952, "mean_bond_length_angstrom": 1.858, "formation_energy_ev_per_atom": 0.033, "pressure_gpa": -2.727, "bulk_modulus_gpa": 51.439, "shear_modulus_gpa": 39.665, "failures": [], "structure_from_the_learned_potential": {"cubic_cell_side_angstrom": 11.309, "positions_angstrom": {"C": [[9.879, 0.203, 0.087], [11.075, 2.433, 3.245], [8.414, 8.223, 0.903], [3.36, 0.528, 8.84], [7.385, 5.773, 11.137], [2.287, 9.49, 1.403], [10.96, 6.757, 11.03], [8.073, 0.927, 3.032], [6.537, 2.781, 10.518], [10.711, 8.719, 2.962], [9.56, 5.085, 1.727], [1.059, 3.982, 0.82], [0.76, 6.918, 5.02], [7.708, 4.492, 5.307], [2.234, 1.293, 1.133], [10.675, 11.015, 5.265], [4.101, 4.962, 1.246], [11.069, 6.272, 8.037], [1.14, 10.961, 3.212], [5.491, 8.908, 1.493], [1.618, 6.703, 2.022], [4.678, 4.526, 6.601], [10.357, 10.166, 0.596], [6.245, 9.096, 4.208], [4.593, 4.06, 8.078], [4.487, 0.078, 2.989], [7.756, 10.988, 2.134], [1.767, 1.463, 5.489], [1.415, 8.334, 5.113], [5.12, 6.135, 4.846], [6.984, 6.095, 7.7], [9.943, 4.109, 10.271], [4.546, 8.115, 8.5], [10.134, 3.271, 6.626], [3.964, 5.817, 5.918], [10.287, 1.512, 0.792], [10.156, 5.408, 3.169], [7.75, 1.818, 10.648], [9.203, 7.027, 5.786], [4.7, 7.79, 1.993], [7.569, 4.733, 8.261], [7.566, 8.674, 8.429], [10.219, 7.334, 10.051], [7.325, 6.375, 3.027], [7.139, 10.105, 10.484], [5.22, 4.007, 1.618], [8.621, 3.722, 1.532], [6.232, 6.82, 10.763], [9.757, 6.65, 8.807], [7.122, 2.214, 7.372], [1.987, 4.545, 3.75], [2.75, 8.009, 4.346], [11.025, 4.292, 5.843], [8.226, 9.593, 9.5]], "H": [[3.803, 3.322, 8.242], [0.243, 5.371, 8.429], [9.512, 7.986, 5.355], [1.596, 3.792, 11.19], [7.285, 9.083, 4.55], [0.72, 4.176, 6.281], [4.377, 8.956, 9.175], [4.52, 3.673, 5.93], [3.475, 7.133, 11.011], [6.294, 10.553, 9.947], [10.114, 0.307, 10.328], [7.31, 3.772, 4.584], [7.17, 1.541, 3.114], [4.369, 0.137, 4.077], [5.604, 2.282, 10.806], [10.148, 2.296, 6.124], [5.074, 5.245, 4.192], [3.626, 8.448, 4.829], [2.065, 0.561, 6.029], [0.475, 7.073, 8.253], [7.017, 9.332, 7.741], [10.839, 11.07, 6.342], [3.947, 6.622, 6.653], [1.38, 6.985, 1.001], [1.67, 8.599, 6.146], [2.959, 10.857, 9.088], [6.438, 1.923, 6.569], [7.589, 1.298, 7.738], [5.642, 9.402, 5.066], [8.305, 0.629, 4.056], [10.584, 3.806, 9.444], [4.064, 0.84, 9.609], [10.595, 3.072, 7.596], [4.75, 1.095, 2.677], [3.87, 0.485, 7.88], [2.119, 0.944, 0.099], [8.03, 1.41, 9.666], [3.703, 7.433, 8.621], [4.359, 4.902, 8.739], [2.545, 1.248, 8.782], [9.602, 10.955, 5.089], [4.543, 8.506, 7.481], [2.657, 1.835, 4.98], [11.167, 7.458, 0.522], [2.541, 3.675, 4.116], [5.468, 4.052, 2.691], [8.708, 10.427, 8.973], [3.027, 2.044, 1.085], [1.472, 2.203, 6.231], [2.608, 9.259, 0.384], [6.873, 5.375, 2.961], [4.909, 2.961, 1.487]], "Si": [[0.052, 6.925, 3.196], [0.057, 4.123, 3.982], [0.48, 9.842, 1.781], [8.258, 6.452, 1.373], [5.791, 7.365, 3.569], [8.459, 7.27, 7.535], [0.417, 0.971, 4.272], [9.19, 9.49, 1.986], [9.468, 8.851, 10.762], [10.872, 4.996, 0.323], [6.009, 10.209, 2.676], [6.701, 8.576, 0.213], [4.59, 6.545, 0.502], [2.438, 6.095, 4.788], [6.863, 4.094, 0.595], [2.712, 11.126, 2.22], [2.86, 8.039, 2.478], [2.327, 4.962, 1.926], [10.85, 6.154, 6.178], [0.609, 2.243, 1.472], [0.317, 9.671, 4.318], [9.397, 2.143, 2.385], [6.32, 3.38, 8.68], [8.29, 3.632, 6.853], [8.611, 5.865, 4.366], [6.266, 5.401, 6.106], [6.199, 7.335, 8.926], [9.225, 2.776, 11.277], [8.644, 5.275, 9.66], [7.93, 0.151, 0.252]]}}, "structure_relaxed_by_dft": {"cubic_cell_side_angstrom": 11.309, "positions_angstrom": {"C": [[9.886, 0.194, 0.048], [11.079, 2.445, 3.233], [8.385, 8.234, 0.91], [3.34, 0.456, 8.882], [7.387, 5.779, 11.125], [2.298, 9.497, 1.383], [10.965, 6.771, 11.031], [8.078, 0.946, 3.058], [6.525, 2.779, 10.52], [10.713, 8.719, 2.959], [9.563, 5.098, 1.712], [1.07, 3.992, 0.82], [0.755, 6.909, 5.024], [7.714, 4.48, 5.303], [2.264, 1.331, 1.174], [10.655, 11.014, 5.248], [4.102, 5.002, 1.264], [11.062, 6.254, 8.046], [1.149, 10.958, 3.203], [5.52, 8.884, 1.521], [1.625, 6.715, 2.019], [4.67, 4.521, 6.621], [10.364, 10.163, 0.595], [6.236, 9.073, 4.252], [4.593, 4.103, 8.116], [4.529, 0.065, 2.942], [7.781, 10.981, 2.17], [1.755, 1.438, 5.478], [1.412, 8.331, 5.13], [5.108, 6.114, 4.852], [6.987, 6.113, 7.682], [9.945, 4.104, 10.262], [4.564, 8.162, 8.49], [10.136, 3.228, 6.585], [3.962, 5.823, 5.941], [10.287, 1.498, 0.785], [10.157, 5.414, 3.158], [7.738, 1.816, 10.658], [9.203, 7.021, 5.785], [4.664, 7.802, 1.955], [7.574, 4.732, 8.247], [7.566, 8.692, 8.434], [10.23, 7.359, 10.051], [7.31, 6.374, 3.03], [7.12, 10.128, 10.475], [5.223, 4.032, 1.615], [8.619, 3.73, 1.504], [6.217, 6.827, 10.744], [9.754, 6.662, 8.807], [7.112, 2.21, 7.374], [2.002, 4.544, 3.757], [2.752, 8.014, 4.347], [11.032, 4.277, 5.841], [8.225, 9.615, 9.505]], "H": [[3.76, 3.419, 8.325], [0.216, 5.335, 8.43], [9.553, 7.973, 5.357], [1.609, 3.791, 11.185], [7.269, 9.039, 4.625], [0.735, 4.169, 6.273], [4.42, 8.994, 9.19], [4.46, 3.656, 5.976], [3.479, 7.156, 10.916], [6.273, 10.577, 9.933], [10.15, 0.29, 10.289], [7.31, 3.76, 4.575], [7.162, 1.556, 3.114], [4.414, 0.18, 4.032], [5.585, 2.271, 10.789], [10.091, 2.292, 6.002], [5.068, 5.213, 4.206], [3.624, 8.468, 4.83], [2.046, 0.511, 5.99], [0.486, 7.044, 8.266], [6.984, 9.35, 7.766], [10.821, 11.097, 6.328], [3.964, 6.636, 6.673], [1.391, 6.988, 0.992], [1.663, 8.584, 6.171], [2.813, 10.82, 9.022], [6.432, 1.918, 6.564], [7.571, 1.288, 7.747], [5.605, 9.384, 5.093], [8.295, 0.672, 4.098], [10.588, 3.8, 9.432], [3.997, 0.636, 9.735], [10.618, 2.932, 7.525], [4.818, 1.067, 2.588], [3.935, 0.412, 7.968], [2.201, 1.034, 0.115], [8.005, 1.357, 9.688], [3.696, 7.505, 8.587], [4.426, 4.982, 8.757], [2.617, 1.269, 8.803], [9.58, 10.922, 5.079], [4.583, 8.586, 7.479], [2.652, 1.819, 4.979], [11.142, 7.465, 0.548], [2.546, 3.658, 4.113], [5.467, 4.065, 2.695], [8.71, 10.457, 8.983], [3.038, 2.109, 1.198], [1.455, 2.158, 6.244], [2.608, 9.229, 0.367], [6.879, 5.358, 2.974], [4.907, 2.982, 1.474]], "Si": [[0.047, 6.924, 3.197], [0.07, 4.128, 3.982], [0.486, 9.843, 1.772], [8.247, 6.45, 1.368], [5.778, 7.347, 3.597], [8.462, 7.296, 7.525], [0.401, 0.975, 4.253], [9.193, 9.498, 1.994], [9.469, 8.859, 10.772], [10.881, 5.006, 0.309], [6.06, 10.188, 2.727], [6.7, 8.583, 0.177], [4.567, 6.574, 0.448], [2.438, 6.091, 4.802], [6.86, 4.104, 0.591], [2.726, 11.126, 2.213], [2.839, 8.057, 2.479], [2.313, 4.967, 1.939], [10.844, 6.138, 6.186], [0.61, 2.246, 1.469], [0.32, 9.672, 4.319], [9.397, 2.152, 2.375], [6.314, 3.386, 8.68], [8.302, 3.617, 6.847], [8.614, 5.864, 4.361], [6.272, 5.378, 6.108], [6.2, 7.341, 8.905], [9.231, 2.775, 11.267], [8.645, 5.284, 9.651], [7.941, 0.155, 0.258]]}}, "run_times": ["melt and quenches on learned NEPs in LAMMPS, and an anneal on PET-MAD-S 1.6, 6 runs (136 to 137 atoms): 3,823 to 8,190 s each on 4 vCPUs (AMD EPYC, Intel Xeon).", "r²SCAN+rVV10 relaxation in VASP, 5 runs (136 to 137 atoms): 522 to 970 s each on 16 vCPUs (AMD EPYC, Intel Xeon).", "r²SCAN response to a field in VASP, 3 runs (136 to 137 atoms): 907 to 3,035 s each on 16 vCPUs (AMD EPYC, Intel Xeon).", "r²SCAN response to a field in VASP (again, by damped steps, as the Born charges had missed their sum rule) (136 atoms): 4,760 s on 16 vCPUs (AMD EPYC).", "r²SCAN+rVV10 force constants in VASP, 2 runs (136 to 137 atoms): 509 to 549 s each on 16 vCPUs (Intel Xeon).", "r²SCAN+rVV10 elastic constants in VASP, 5 runs (136 to 137 atoms): 854 to 1,766 s each on 16 vCPUs (AMD EPYC, Intel Xeon).", "HSE06 levels in VASP, 3 runs (136 to 137 atoms): 99 to 126 s each on 16 vCPUs (AMD EPYC, Intel Xeon).", "r²SCAN optical spectrum in VASP, 3 runs (136 to 137 atoms): 371 to 859 s each on 16 vCPUs (AMD EPYC, Intel Xeon).", "r²SCAN+rVV10 force constants in VASP, with no result: 451 s on 16 vCPUs (AMD EPYC)."]}